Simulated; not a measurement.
{"formula": "ScCl3", "space_group": "R-3", "property": "electric field gradients and quadrupole couplings", "method": {"name": "r²SCAN+rVV10", "program": "dft", "known_error": "In our tests on 74 crystals, 83 quadrupole couplings of various elements lay typically 10% from the measured ones, and within 25% four times in five, though small ones can be far off."}, "notes": ["The gradients are for atoms at rest. Vzz is the tensor's principal value of largest size. A coupling is the size of eQVzz/h, for the isotope's tabulated quadrupole moment Q (Stone, IAEA, INDC(NDS)-0833, 2021).", "The remaining notes are on the crystal's structure and ground state.", "The gap of a halide in r²SCAN+rVV10 is typically 25 to 35% too narrow, by our tests."], "values": {"sites": {"Sc": {"Vzz_1e21_V_per_m2": 0.174, "asymmetry": 0.0, "isotope": "45Sc", "quadrupole_coupling_size_MHz": 0.927, "highest_NQR_line_MHz": 0.199}, "Cl": {"Vzz_1e21_V_per_m2": -5.43, "asymmetry": 0.35, "Vzz_axis": "at 89° to its shortest bond (to Sc)", "isotope": "35Cl", "quadrupole_coupling_size_MHz": 10.7, "highest_NQR_line_MHz": 5.47}}}, "structure": {"cell": {"a": 6.346, "c": 17.579}, "sites": [["Sc", "6c", 0, 0, 0.1665], ["Cl", "18f", -0.0005, 0.3555, 0.5803]], "relaxed_in": "r²SCAN+rVV10", "starting_structure": "a measured one from the Crystallography Open Database"}, "ground_state": {"method": "r²SCAN+rVV10", "program": "dft", "energy_above_hull_meV_per_atom": 0, "magnetic_order": "none"}, "notes_on_the_results": {"notes": ["By Löwdin's projections, Cl's p orbital along the axis of Vzz holds 1.87 electrons, and the two across it 1.78 each on average. These counts move charge from anions to cations, so they compare only between sites with like neighbours, and to about 0.03 electron. In our tests an imbalance of under 0.2 electron followed the gradient poorly."]}, "run_times": {"this_property": ["r²SCAN+rVV10 single point with electric field gradients (8 atoms, 6×6×6 k-mesh): 11 s on 4 vCPUs (AMD EPYC).", "r²SCAN+rVV10 single point (8 atoms, 6×6×6 k-mesh): 17 s on 4 vCPUs (AMD EPYC).", "Together these used 1.9 vCPU-minutes."]}}